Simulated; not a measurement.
{"formula": "Cu2Zn(PO4)(OH)3·2H2O", "space_group": "P2_1/c", "property": "effective masses", "method": {"name": "r²SCAN without spin–orbit coupling or phonons, as the bare bands' conductivity masses, averaged over each edge's carriers at 300 K", "program": "The DFT code and BoltzTraP2 26.3.1"}, "notes": ["A carrier's mass is the harmonic mean over directions.", "The distance to the next band is the least at one k-point, among the states within 0.1 eV of the edge.", "The moments are held in their order, which a real crystal may have lost at 300 K. Another order, even of nearly the same energy, can halve or double a heavy mass.", "Values are capped at 50 mₑ. A heavier mass is only rough, and the interpolation's noise can make it far too light.", "Coordinates of k are in the reciprocal axes of the conventional cell.", "The remaining notes are on the crystal's structure and ground state.", "r²SCAN can choose the wrong magnetic order, or give one to a crystal that really has none."], "caution": "Some of these results are doubtful; see the notes after them.", "values": {"electron_mass_mₑ": 12, "electron_masses_by_direction_mₑ": {"along b": 5.8, "at 2° from a": 13, "at 2° from the normal to the ab plane": "over 50"}, "electron_density_of_states_mass_mₑ": 7.7, "effective_density_of_conduction_states_at_300_K_per_cm3": 5.3e+20, "conduction_bottom_at": "zone-boundary point k = (0.5, 0, 0)", "distance_to_the_next_conduction_band_of_its_spin_eV": 0.0, "hole_mass_mₑ": "over 50", "hole_masses_by_direction_mₑ": {"along b": "over 50", "at 11° from c": "over 50", "at 11° from the normal to the bc plane": "over 50"}, "hole_density_of_states_mass_mₑ": 24, "effective_density_of_valence_states_at_300_K_per_cm3": 2.9e+21, "valence_top_at": "zone-boundary point k = (0.5, 0, 0)", "distance_to_the_next_valence_band_of_its_spin_eV": 0.0}, "structure": {"cell": {"a": 7.467, "b": 10.172, "c": 9.751, "beta": 102.24}, "sites": [["Cu", "4e", 0.0065, 0.0694, 0.3655], ["Cu", "4e", 0.0436, 0.2486, 0.6401], ["Zn", "4e", 0.4322, 0.075, 0.2881], ["H", "4e", 0.136, 0.0173, 0.1527], ["H", "4e", 0.1604, 0.6795, 0.6191], ["H", "4e", 0.1871, 0.1417, 0.8971], ["H", "4e", 0.2286, 0.6125, 0.9823], ["H", "4e", 0.2442, 0.6876, 0.2871], ["H", "4e", 0.2732, 0.6152, 0.5175], ["H", "4e", 0.3031, 0.0948, 0.7907], ["P", "4e", 0.439, 0.2034, 0.5838], ["O", "4e", 0.0966, 0.5939, 0.9639], ["O", "4e", 0.1225, 0.7157, 0.2362], ["O", "4e", 0.1546, 0.6136, 0.5425], ["O", "4e", 0.1647, 0.0846, 0.2276], ["O", "4e", 0.179, 0.0937, 0.8095], ["O", "4e", 0.2299, 0.2178, 0.5276], ["O", "4e", 0.4678, 0.6581, 0.0345], ["O", "4e", 0.4781, 0.1034, 0.7054], ["O", "4e", 0.4773, 0.6624, 0.3626]], "relaxed_in": "r²SCAN", "starting_structure": "a calculated one from the Materials Project"}, "ground_state": {"method": "r²SCAN", "program": "dft", "energy_above_hull_meV_per_atom": 8, "magnetic_order": "antiferromagnetic"}, "notes_on_the_results": {"notes": ["Electrons, whose edge lies at the zone-boundary point k = (0.5, 0, 0): 5.84 mₑ along b, 13.4 at 2° from a and 94 at 2° from the normal to the ab plane, with a harmonic mean of 11.7. Their density-of-states mass, with all bands and valleys, is 7.69 mₑ. At the edge's own wavevector, the next band of its spin lies 0.18 eV higher. Among the states within 0.1 eV of the edge, that vertical distance falls to zero.", "Holes, whose edge lies at the zone-boundary point k = (0.5, 0, 0): 130 mₑ along b, 170 at 11° from c and 370 at 11° from the normal to the bc plane, with a harmonic mean of 180. Their density-of-states mass, with all bands and valleys, is 23.7 mₑ. At the edge's own wavevector, the next band of its spin lies 0.03 eV lower. Among the states within 0.1 eV of the edge, that vertical distance falls to zero.", "HSE06 puts the valence top at zone-boundary point k = (0, 0, 0.5), so the holes' masses may differ from these.", "The gap of these bands, 1.41 eV, is well under HSE06's, 4.21, but HSE06 can overstate the gaps of such compounds, so either may be the nearer.", "A check of the slopes at some points suggests that the interpolation makes the holes about 9% too heavy.", "The remaining notes are on the crystal's structure and ground state.", "Without a U, the gap in r²SCAN of a compound with moments on an open d shell can be several times too narrow."], "on_the_method": {"known_error": "We have no test on magnets or on bands as narrow as its electrons' and holes', whose masses depend strongly on the functional, and whose real carriers often hop as small polarons."}}, "run_times": {"this_property": ["r²SCAN single point with band energies, 7 runs (80 atoms, 60 k-points, spin-polarised): from 1.9 min (bands at 27 k-points) to 6.7 min (bands at 160 k-points) on 16 vCPUs, summing to 34 min.", "BoltzTraP2, band interpolation and Boltzmann transport (80 atoms, 18 bands, 157 irreducible k-points): 5 s on 4 vCPUs (AMD EPYC).", "Together these used 9.0 vCPU-hours."]}}